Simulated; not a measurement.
{"formula": "Cd4As2Br3", "space_group": "Pa-3", "property": "relaxed structure and ground state", "method": {"name": "B3LYP", "program": "dft", "in_general": "The crystal is relaxed with density functional theory in a plane-wave PAW code, using B3LYP, a hybrid functional that was fitted to molecules, with a fifth of exact exchange, with spin. DFT starts from a learned potential's guess (PET-MAD or PET-OMat) where that lies near the starting structure, and from the starting structure too where the guess goes far. A few collinear magnetic orders are tried wherever a moment survives, and the relaxation keeps the starting symmetry unless such an order lowers it. All this is at 0 K, for perfectly ordered crystals, without zero-point energy, spin–orbit coupling, a Hubbard U or long-range dispersion forces. Here r²SCAN relaxes each crystal first and searches its magnetic orders. B3LYP then relaxes it again on a coarser k-mesh, and its energy is corrected to the usual mesh by the change that r²SCAN shows between the two. In HSE06, where we tested it, that leaves an error of about 2 meV per atom in an insulator, and up to 20 in a metal. Where both functionals give a crystal no moments and a gap of over 0.15 eV, and r²SCAN shows that the coarser mesh displaces its structure, that is corrected in the same way."}, "structure": {"cell": {"a": 13.121}, "sites": [["Cd", "8c", 0.2251, 0.2251, 0.2251], ["Cd", "24d", 0.0103, 0.7502, 0.4648], ["As", "8c", 0.1109, 0.1109, 0.1109], ["As", "8c", 0.446, 0.446, 0.446], ["Br", "24d", 0.0745, 0.722, 0.6766]], "relaxed_in": "B3LYP", "starting_structure": "a measured one from the Crystallography Open Database", "before_relaxation": {"space_group": "Pa-3", "cell": {"a": 12.625}, "sites": [["Cd", "8c", 0.2197, 0.2197, 0.2197], ["Cd", "24d", 0.0124, 0.7491, 0.4737], ["As", "8c", 0.1024, 0.1024, 0.1024], ["As", "8c", 0.4452, 0.4452, 0.4452], ["Br", "24d", 0.0683, 0.738, 0.6875]]}}, "values": {"volume_Å3_per_atom": 31.37, "density_g_per_cm3": 4.94, "formation_energy_eV_per_atom": -0.668, "band_gap_eV": 1.93, "least_direct_gap_eV": 1.93, "magnetic_order": "none"}, "measured": ["Measured at 150 K: a = 12.625 Å (Kars et al., Acta Crystallographica E, 2014; COD 2239407). The relaxed volume is 12.3% larger. In the measured cell, the relaxed fractional coordinates put every atom within 0.26 Å of its measured place."], "notes_on_the_results": {"notes": ["Relaxed Cd₄As₂Br₃: space group Pa-3, 72 atoms in the primitive cell, 31.37 Å³ per atom, 4.94 g/cm³", "Neighbours: Cd1 has 1 As at 2.59 Å and 3 Br at 2.79 Å [CdAsBr₃, with angles of 92 and 124°]. Cd2 has 2 As at 2.62 and 2.64 Å (141° apart) and 2 Br at 2.93 and 2.98 Å [CdAs₂Br₂, with angles of 82 to 141°]. As1 has 4 Cd (1 at 2.59 and 3 at 2.62 Å). As2 has 1 As at 2.45 Å and 3 Cd at 2.64 Å. Br has 3 Cd (1 at 2.79, 1 at 2.93 and 1 at 2.98 Å). The shortest Cd–Cd distance is 3.98 Å.", "Formation energy: −0.668 eV per atom, from hcp Cd (space group P6_3/mmc), grey As (space group R-3m) and solid Br₂ (space group Cmce).", "Magnetism: no moments.", "r²SCAN had relaxed the crystal to 28.75 Å³ per atom.", "Band gap (B3LYP): 1.93 eV, direct, at Γ. On this structure r²SCAN's gap is 1.30 eV, and direct."]}, "run_times": {"this_calculation": ["The learned potential PET-MAD, first guess at the structure, which DFT may not use (72 atoms): 17 s on 4 vCPUs (AMD EPYC).", "r²SCAN single point, 3 runs (72 atoms): from 33 s (4 k-points, spin-polarised) to 36 s (16 k-points) on 16 vCPUs, summing to 1.7 min.", "r²SCAN single point (72 atoms, 1 k-point): 24 s on 4 vCPUs (Intel Xeon).", "r²SCAN relaxation (72 atoms, 4 k-points, 4 steps): 50 s on 16 vCPUs (Intel Xeon).", "B3LYP relaxation (72 atoms, 1 k-point, 6 steps): 88 s on 32 vCPUs (AMD EPYC).", "r²SCAN single point with band energies, 2 runs (72 atoms, 4 k-points): 19 s (bands at 2 k-points) and 35 s (bands at 6 k-points) on 16 vCPUs (AMD EPYC).", "B3LYP single point (72 atoms, 4 k-points): 76 s on 32 vCPUs (AMD EPYC).", "Together these used 2.4 vCPU-hours."]}}